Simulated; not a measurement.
{"formula": "Au2TiSn", "space_group": "P4/mmm", "property": "orbital make-up of the electronic states", "method": {"name": "r²SCAN, with Löwdin's projections of the states", "program": "our DFT code", "known_error": "In our tests on 61 crystals, our DFT code and VASP agreed within 0.05 eV on a centre and 1 point on a share nine times in ten, but another choice of orbitals often changes a share by 10 to 60% of itself, and typically moves a centre by 0.1 eV, or by 0.3 for an early metal's d and 0.7 for a metal's p."}, "notes": ["Our DFT code projects the states on free atoms' orbitals, made orthogonal by Löwdin's method, and our own script averages over energy, so counts and shares are approximate.", "A shell's centre is the mean energy of the middle 80% of its filled states, over all its element's atoms, and its marks are the means around their 10% and 90% points. Its count includes its share of the bonds, so a formally empty shell has one too.", "Energies are from the Fermi level, and states are counted down to −12 eV, or −17 for Ti 3d, Sn 5s and Sn 5p. A shell may have gaps between its marks, so its centre is a mean and needn't be a level. Weight in a distant band can pull a mark far out, and the centre too.", "Densities of states are of both spins, and are converged to about 5%, except beside narrow peaks and in dips. Those at the Fermi level are averaged over about 0.1 eV, so beside a steep edge they take in its tail.", "The rest of the states lies in shells that aren't named, such as most elements' outer s, or in no orbital, as between the atoms. Most metals' empty p shells aren't projected on, so their neighbours' counts and shares take in part of that weight.", "These states are calculated without spin–orbit coupling, which would split Au 5d and Sn 5p.", "The remaining notes are on the crystal's structure and ground state.", "r²SCAN puts grey tin, the reference for Sn, about 0.1 eV per atom too far below white tin, the metal (against the real difference in Mehl et al., arXiv:2010.07168). So a metal's formation energy can be about 0.1 eV too high for each Sn atom, as our fit to measured intermetallics also finds, with a wide scatter. That changes its energy above the hull only where elemental Sn is a competing phase.", "r²SCAN can give a metal moments that are too large, or that the real one lacks, and can choose the wrong order."], "caution": "The crystal's structure or ground state is in some doubt; see the notes after the results.", "structure": {"cell": {"a": 4.125, "c": 4.32}, "sites": [["Au", "2e", 0, 0.5, 0.5], ["Ti", "1a", 0, 0, 0], ["Sn", "1c", 0.5, 0.5, 0]], "relaxed_in": "r²SCAN", "starting_structure": "a calculated one from the Alexandria database"}, "values": {"filled_shells": {"Au 5d": {"electrons_per_atom": 9.7, "centre_eV": -4.86, "lower_mark_eV": -6.3, "upper_mark_eV": -3.0}, "Ti 3d": {"electrons_per_atom": 3.0, "centre_eV": -1.56, "lower_mark_eV": -5.5, "upper_mark_eV": -0.2}, "Sn 5s": {"electrons_per_atom": 1.5, "centre_eV": -7.78, "lower_mark_eV": -10.0, "upper_mark_eV": -2.3}, "Sn 5p": {"electrons_per_atom": 3.0, "centre_eV": -3.76, "lower_mark_eV": -6.9, "upper_mark_eV": -0.8}}, "states_at_the_fermi_level_per_eV_per_atom": 0.46, "mean_states_per_eV_per_atom_in_ranges_from_the_fermi_level": {"−1.5 to 0 eV": 0.68, "−0.3 to 0 eV": 0.62, "0 to 0.3 eV": 0.32, "0 to 1.5 eV": 0.72}, "shares_at_the_fermi_level_percent": {"Ti 3d": 70, "Au 5d": 12, "Sn 5p": 8, "Sn 5s": 1, "the rest": 10}, "states_at_the_fermi_level_per_eV_per_atom_of_its_element": {"Au 5d": 0.11, "Ti 3d": 1.28, "Sn 5s": 0.02, "Sn 5p": 0.14}}, "ground_state": {"method": "r²SCAN", "program": "our DFT code", "energy_above_hull_meV_per_atom": 118, "magnetic_order": "antiferromagnetic"}, "notes_on_the_results": {"notes": ["Within 1.5 eV of the Fermi level the density of states, per eV and atom and averaged over about 0.1 eV, is highest (1.08) at +1.00 eV. Within 1.5 eV of the Fermi level it is lowest (0.32) at +0.15 eV.", "The remaining notes are on the crystal's structure and ground state.", "A further run with spin–orbit coupling ended with markedly other moments than the ground state's, which may or may not be the coupling's doing."]}, "run_times": {"this_property": ["Our DFT code, r²SCAN single point with density of states (8 atoms, 8×8×8 k-mesh, 15×15×15 k-mesh for the density of states, spin-polarised): 54 s on 16 vCPUs (Intel Xeon)."]}}